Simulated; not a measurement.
{"formula": "ZnF2", "space_group": "P4_2/mnm", "property": "elastic stiffness", "method": {"name": "r²SCAN, from the stresses under strains of about 1% with the atoms relaxed, at 0 K", "program": "dft", "known_error": "In our tests of r²SCAN on semiconductors and insulators without moments, the bulk modulus was typically 6% from the measured one (167 crystals), and the shear modulus 4%, mostly too high (57)."}, "notes": ["The constants are the independent ones, in Voigt's notation, with x along a and y in the plane of a and b.", "The first three moduli are a polycrystal's, as Hill's means of Reuss's and Voigt's bounds, and they give the sound speeds and the Debye temperature. The hydrostatic bulk modulus is a single crystal's, in the limit of zero pressure. The minimum conductivity is Cahill's estimate of what vibrations alone would carry in the same solid fully disordered, at high temperature, and isn't the crystal's.", "An elastically stable crystal can still have unstable vibrations.", "The remaining notes are on the crystal's structure and ground state.", "The gap of a halide in r²SCAN is typically 25 to 35% too narrow, by our tests."], "caution": "Some of these results are doubtful; see the notes after them.", "structure": {"cell": {"a": 4.703, "c": 3.127}, "sites": [["Zn", "2a", 0, 0, 0], ["F", "4f", 0.3032, 0.3032, 0]], "relaxed_in": "r²SCAN", "starting_structure": "a calculated one from the Open Quantum Materials Database"}, "values": {"bulk_modulus_GPa": 117, "shear_modulus_GPa": 37.6, "young_modulus_GPa": 102, "poisson_ratio": 0.36, "elastically_stable": true, "elastic_constants_GPa": {"C11": 133, "C12": 105, "C13": 97.7, "C33": 206, "C44": 37.9, "C66": 85.9}, "density_g_per_cm3": 4.96, "hydrostatic_bulk_modulus_GPa": 115, "bulk_modulus_bounds_GPa": [115, 119], "shear_modulus_bounds_GPa": [31.4, 43.8], "universal_anisotropy_index": 2.0, "bulk_over_shear_modulus": 3.12, "young_moduli_along_x_y_z_GPa": [47.2, 47.2, 126], "linear_compressibilities_along_x_y_z_per_TPa": [3.62, 3.62, 1.42], "longitudinal_sound_speed_km_per_s": 5.81, "transverse_sound_speed_km_per_s": 2.75, "mean_sound_speed_km_per_s": 3.1, "debye_temperature_K": 408, "minimum_lattice_thermal_conductivity_W_per_m_K": 1.2}, "measured": ["The measured elastic constants are C₁₁ = 125.5 GPa, C₁₂ = 91.8 GPa, C₁₃ = 83 GPa, C₃₃ = 192.2 GPa, C₄₄ = 39.5 GPa and C₆₆ = 80.7 GPa (quoted by Gan et al., arXiv:2209.10087, 2022).", "Crystals usually soften as they warm, so a modulus that is measured at room temperature tends to lie below the true one at 0 K.", "Measured: C11 125.5 GPa.", "Measured: C12 91.8 GPa.", "Measured: C13 83 GPa.", "Measured: C33 192.2 GPa.", "Measured: C44 39.5 GPa.", "Measured: C66 80.7 GPa.", "Measured: Debye temperature 416.7 K (rutile, 296 K, from elastic constants, from Hill average sound velocities at room temperature, ultrasonic pulse).", "Measured: Debye temperature 416.9 K (rutile, 298 K, from elastic constants, Hill average of single-crystal constants).", "Measured: Debye temperature 280 K (rutile, powder, effective value, low temperature, Mössbauer and specific heat).", "Measured: Poisson's ratio 0.341 (rutile, 298 K, Hill average of single-crystal constants, ultrasonic pulse).", "Measured: Poisson's ratio 0.334 (rutile, 296 K, Hill average from single-crystal elastic constants, ultrasonic pulse).", "Measured: bulk modulus 105 GPa.", "Measured: bulk modulus 110.54 GPa (rutile, 298 K, adiabatic, Hill average of single-crystal constants, ultrasonic pulse).", "Measured: density 4.84 g/cm³ (tetragonal).", "Measured: density 4.9 g/cm³ (tetragonal).", "Measured: longitudinal speed of sound 5.643 km/s (rutile, 296 K, isotropic Hill average from single-crystal elastic constants, ultrasonic pulse).", "Measured: longitudinal speed of sound 5.737 km/s (rutile, 298 K, Hill average of single-crystal constants, ultrasonic pulse).", "Measured: shear modulus 39.33 GPa (rutile, 298 K, Hill average of single-crystal constants, ultrasonic pulse).", "Measured: shear modulus 39.4 GPa.", "Measured: shear modulus 39.37 GPa (rutile, 296 K, Hill average from single-crystal elastic constants, ultrasonic pulse).", "Measured: transverse speed of sound 2.818 km/s (rutile, 298 K, Hill average of single-crystal constants, ultrasonic pulse).", "Measured: transverse speed of sound 2.82 km/s (rutile, 296 K, isotropic Hill average from single-crystal elastic constants, ultrasonic pulse)."], "ground_state": {"method": "r²SCAN", "program": "dft", "energy_above_hull_meV_per_atom": 0, "magnetic_order": "none"}, "notes_on_the_results": {"notes": ["The crystal is so anisotropic that its polycrystal's shear modulus, and what follows from that, is only a rough guide.", "The remaining notes are on the crystal's structure and ground state.", "The crystal's relaxation began in space group Pnnm with 6 atoms in the primitive cell, and ended within 0.03 Å of the higher symmetry of space group P4_2/mnm."]}, "run_times": {"this_property": ["r²SCAN relaxation in a fixed cell for the elastic constants, 5 runs (6 atoms, 250 k-points): from 7 s (1 step) to 14 s (4 steps) on 4 vCPUs (AMD EPYC), summing to 57 s."]}}